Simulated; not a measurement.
{"formula": "Zr3C2N", "space_group": "P-3m1", "property": "phonon-limited electrical resistivity", "method": {"name": "Harmonic phonons and their coupling to the electrons by linear response in r²SCAN, without spin–orbit coupling, and then the Boltzmann equation, whose result our own script scales to the converged plasma energy", "program": "dft", "known_error": "In our tests it gave 0.35 to 1.6 times the measured resistivities of 37 compounds, and typically 0.85 times."}, "notes": ["The mesh of phonons stands for a supercell 14 Å wide. The electrons' smearing of 0.4 eV, with which the phonons were calculated, can hide a weak charge-density wave. For the sums over the Fermi surface, the phonons and their coupling were interpolated onto a much denser mesh.", "The resistivity that is given without an axis is the inverse of the conductivity's mean over directions, the mean free path is a mean too, and the plasma energy a root mean square.", "In our tests on 20 superconductors, λ in r²SCAN was typically 1.5 times the value inferred from experiment."], "caution": "Some of these results are doubtful; see the notes after them.", "structure": {"cell": {"a": 3.304, "c": 8.099}, "sites": [["Zr", "1a", 0, 0, 0], ["Zr", "2d", "1/3", "2/3", 0.3298], ["C", "2d", "1/3", "2/3", 0.8277], ["N", "1b", 0, 0, 0.5]], "relaxed_in": "r²SCAN", "starting_structure": "a calculated one from the Open Quantum Materials Database"}, "values": {"resistivity_300K_microohm_cm": 12, "resistivity_by_axis_300K_microohm_cm": {"a": 10, "c": 18}, "resistivity_rise_300K_percent_per_K": 0.5, "resistivity_77K_microohm_cm": 0.7, "resistivity_of_8nm_wire_along_best_of_three_axes_300K_microohm_cm": 28, "current_weighted_mean_free_path_300K_nm": 14, "drude_lifetime_300K_fs": 15, "electronic_thermal_conductivity_by_wiedemann_franz_300K_W_per_m_K": 60, "plasma_energy_eV": 5.2, "plasma_energy_by_axis_eV": {"a": 5.6, "c": 4.1}, "root_mean_square_fermi_speed_1e6_m_per_s": 0.88, "states_of_both_spins_at_fermi_level_per_eV_per_atom": 0.17, "electron_phonon_coupling_lambda": 0.31, "transport_electron_phonon_coupling": 0.37, "phonon_energy_below_which_half_of_the_transport_coupling_lies_meV": 50, "phonon_energy_below_which_half_of_the_resistivity_at_77K_lies_meV": 23}, "ground_state": {"method": "r²SCAN", "program": "dft", "energy_above_hull_meV_per_atom": 2, "magnetic_order": "none"}, "notes_on_the_results": {"notes": ["In μΩ cm, the resistivity is 1207 times the transport coupling, λ_tr, over the square of the plasma energy in eV, times 0.76 for how fully 300 K excites the phonons, and times 0.96 for the rest: the current favours the states that scatter least, and the bands change within kT of the Fermi level. The rise with temperature and the value at 77 K are by Ziman's formula, which at 77 K lay 10 to 80% above the full Boltzmann equation in our tests.", "The wire is a square one along a, the best of three directions at right angles, whose walls scatter every electron diffusely. Wires in other directions may differ: in our two tests on cubic metals, they gave up to 7% more in NiAl, and about twice as much in ReO₃.", "The mean free path isn't scaled to the converged plasma energy, and its convergence with the mesh for the Fermi surface wasn't checked. With an eighth of the points on the mesh for the Fermi surface, the resistivity comes out within 1%, and the wire's differs by 1%. The full mesh's density of states is within 3% of the converged one. The phonons' own mesh wasn't refined. At q = (0, 0, 0.5) and q = (0.5, 0, 0.5) in the reciprocal axes of the cell that is given, where a distortion would double the primitive cell, the phonons are merely interpolated, so an instability there could be missed."]}, "run_times": {"this_property": ["r²SCAN single point, 2 runs (6 atoms): 5 s (144 k-points) and 10 s (1,125 k-points) on 4 vCPUs (Intel Xeon).", "r²SCAN relaxation (6 atoms, 605 k-points, 2 steps): 9 s on 4 vCPUs (Intel Xeon).", "r²SCAN DFPT electron–phonon coupling with its ground state, Boltzmann resistivity and Eliashberg equations (6 atoms, 288 k-points, 36-point q-mesh, 7,776-point fine k- and q-mesh): 36 min on 60 vCPUs (Intel Xeon).", "Together these used 36 vCPU-hours."]}}